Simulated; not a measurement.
{"formula": "CsTl2NpI8", "space_group": "P-1", "property": "plasma frequency and Fermi velocity", "method": {"name": "r²SCAN+U (U = 1 eV on Np)", "program": "The DFT code and BoltzTraP2 26.3.1", "known_error": "In our tests on 28 metals, its plasma frequencies missed the measured ones by 13% in the median and were mostly too high, most of all in the magnets Fe and FeSn, at 1.7 and 2.6 times the measured."}, "notes": ["BoltzTraP2 interpolated the bands from 580 irreducible k-points. The sums over the Fermi surface are at 300 K, without spin–orbit coupling. The plasma frequency is Drude's, unscreened. All electrons are taken to have one mean free path λ, which isn't calculated. Correlations that make electrons heavier are left out.", "In reality an actinide's 5f bands are much changed by spin–orbit coupling and by correlation, which are left out, so these figures are only a rough guide wherever those bands reach the Fermi level.", "These figures depend on the U, and this method can leave a real Mott insulator metallic.", "These are the figures of the magnetic order that is given, and can change much with that order.", "The remaining notes are on the crystal's structure and ground state.", "The ground state's moments on neptunium are the spins alone, without the orbital moments that spin–orbit coupling brings. The real moments on neptunium, and their order, may be quite different, or they may vanish.", "r²SCAN+U can choose the wrong magnetic order, or give one to a crystal that really has none."], "caution": "Some of these results are doubtful; see the notes after them.", "values": {"plasma_frequency_eV": 1.91, "rms_fermi_velocity_1e5_m_per_s": 11.6, "resistivity_times_mean_free_path_1e-16_ohm_m2": 155, "lowest_plasma_frequency_eV": 0.03, "highest_plasma_frequency_eV": 3.31, "resistivity_times_mean_free_path_along_best_axis_1e-16_ohm_m2": 51.9, "resistivity_times_mean_free_path_along_worst_axis_1e-16_ohm_m2": null, "spin_polarisation_of_current_percent": 1}, "structure": {"cell": {"a": 6.707, "b": 8.263, "c": 10.244, "alpha": 88.48, "beta": 71.88, "gamma": 86.08}, "sites": [["Cs", "1a", 0, 0, 0], ["Tl", "2i", 0.3881, 0.5414, 0.311], ["Np", "1f", 0.5, 0, 0.5], ["I", "2i", 0.1755, 0.2707, 0.6144], ["I", "2i", 0.1996, 0.7542, 0.643], ["I", "2i", 0.2448, 0.4982, 0.0061], ["I", "2i", 0.3881, 0.9748, 0.2374]], "relaxed_in": "r²SCAN+U (U = 1 eV on Np)", "starting_structure": "a calculated one from the Alexandria database"}, "ground_state": {"method": "r²SCAN+U", "program": "dft", "energy_above_hull_meV_per_atom": 28, "magnetic_order": "ferromagnetic", "kind_of_order_is_decided_in_this_method": false}, "notes_on_the_results": {"notes": ["The plasma frequency is 3.31 eV along a, 0.16 normal to the ac plane and 0.03 normal to the ab plane, with a root mean square of 1.91.", "The resistivity times λ is 51.9 × 10⁻¹⁶ Ω m² along a, 22000 normal to the ac plane and over 100000 normal to the ab plane, with a harmonic mean of 155. A product of over 999 isn't given as a value, since it is only rough, and the k-mesh's noise can make it far too low.", "The mean plasma frequency is 1.36 eV for the majority spin and 1.35 eV for the minority spin, which add in squares. In these sums the two spins have 0.02 and 0.02 states per eV and atom, with root-mean-square velocities of 11.6 and 11.5 × 10⁵ m/s. With one relaxation time, the current's spin polarisation is 1%, in favour of the majority spin.", "A plasma frequency under 0.2 eV may be mostly the k-mesh's noise.", "Its free electrons move almost only along one direction. Such a metal often opens a gap by a Peierls distortion, which needs a larger cell or less symmetry than the relaxation allows.", "The remaining notes are on the crystal's structure and ground state.", "The magnetic order is undecided, since the states that were compared may fill their orbitals differently.", "The crystal comes out as a metal with its U, which suits insulators: a U favours moments, and an order of charges or orbitals that would open a gap can be missed."]}, "run_times": {"this_property": ["r²SCAN+U single point with band energies, 5 runs (12 atoms, 196 k-points, spin-polarised): from 98 s (bands at 74 k-points) to 14 min (bands at 218 k-points) on 16 vCPUs, summing to 42 min.", "BoltzTraP2, band interpolation and Boltzmann transport, 3 runs (12 atoms, 5 bands): from 3 s (580 irreducible k-points) to 4 s (218 irreducible k-points) on 4 vCPUs (Intel Xeon), summing to 11 s.", "Together these used 11 vCPU-hours."]}}